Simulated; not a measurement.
{"formula": "W2CoIr", "space_group": "P4/mmm", "property": "magnetic moments under pressure", "method": {"name": "r²SCAN, from cells of slightly less and more volume with the shape and atoms relaxed, at 0 K", "program": "dft", "known_error": "In our tests of r²SCAN on three strongly magnetic metals, the net moment's fall with pressure was within 12% of the measured one in two of them, but three times too small in YFe₂, and in 29 crystals whose d ln m/d ln V was 1 or more, another meta-GGA found no magnetic order in half, and typically differed by a factor of two in the rest."}, "notes": ["The values leave out spin–orbit coupling.", "The remaining notes are on the crystal's structure and ground state.", "r²SCAN puts the magnetic metals Cr, Fe and Co too low in energy beside many of their compounds, so one that has been made can seem unstable, most of all where that element is among its competing phases."], "caution": "The crystal's structure or ground state is in some doubt; see the notes after the results.", "values": {"log_moment_slope_with_log_volume": 5.38, "hydrostatic_bulk_modulus_GPa": 297}, "structure": {"cell": {"a": 3.83, "c": 3.832}, "sites": [["W", "2e", 0, 0.5, 0.5], ["Co", "1a", 0, 0, 0], ["Ir", "1c", 0.5, 0.5, 0]], "relaxed_in": "r²SCAN", "starting_structure": "a calculated one from the Alexandria database"}, "ground_state": {"method": "r²SCAN", "program": "dft", "energy_above_hull_meV_per_atom": 100, "magnetic_order": "antiferromagnetic"}, "notes_on_the_results": {"notes": ["With 2% less and more volume (steps of 0.02 in ln V), and the shape and atoms relaxed, in the same magnetic order, the pressure changes by +6.19 and −5.68 GPa, which is a bulk modulus of 297 GPa. Each 1% of volume changes a by 0.36% and c by 0.28%.", "The integral of the spin density's size, which is 0.35 μB per atom, changes by −11.55% when squeezed and by +9.97% when stretched, so d ln m/d ln V is 5.38.", "The remaining notes are on the crystal's structure and ground state.", "Only some starts reach its moments, and DFT often gives such a metal moments that the real one lacks, so this one's may not be real."]}, "run_times": {"this_property": ["r²SCAN relaxation in a fixed cell, 5 runs (8 atoms, 810 k-points, spin-polarised, 1 step): 9 to 23 s each on 16 vCPUs, summing to 83 s."]}}